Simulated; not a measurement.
{"molecule": "FeS2", "what": "The cross section and rate for the ionisation of iron disulfide by electrons, with its polarisability, in the gas", "formula": "FeS2", "about": "Each species is calculated as one molecule in vacuum, in its lowest form found. Molecules are chosen to fill series, and some have never been made.", "series": ["The ions of MS2, in the gas"], "method": {"structure": "The lowest form found of the neutral, a triplet, from starts that the learned potential OrbMol-v2 proposed. It was relaxed in ωB97X-D3(BJ), in PySCF.", "cross_section": "The binary-encounter-Bethe (BEB) model of Kim and Rudd (Phys. Rev. A 50, 3954), a formula with no fitted constant, on the binding and kinetic energies of Hartree–Fock orbitals from PySCF 2.15.1. Those are in def2-TZVP. The level with the largest share (94%) of the orbital that ωB97X-D3(BJ)'s ion lacks is moved to ωB97M-V's vertical ionisation energy, as is any that lies above that, and the others keep Hartree–Fock's energies, which are often too deep. The rates depend strongly on those levels, so they're rougher than the peak. It's the total over all the ions that a collision gives, but leaves out excitation followed by autoionisation. Orbitals of like energies are listed together. Atoms beyond Ne have that basis uncontracted, and SBKJC core potentials, after Huo and Kim (Chem. Phys. Lett. 319, 576). Ionisation from those cores is left out.", "on_G₀W₀'s_levels": "The same sum, on ωB97X-D3(BJ)'s orbitals in that basis, with their binding energies from PySCF's G₀W₀ (density-fitted, by analytic continuation), and with no level moved. Each estimates a band of the photoelectron spectrum, without spin–orbit coupling, though beyond about 20 eV a real band often breaks up into satellites. Levels that DFT puts deeper than 40 eV only keep DFT's energies, and are marked so. A level's make-up is Löwdin's, in the free atoms' orbitals. Each spin has levels of its own, which only roughly stand for the ion's multiplets.", "dipole_and_polarisability": "ωB97M-V without its VV10 term, in PySCF, with all electrons in x2c-TZVPPall and diffuse functions. The polarisability is the electronic part alone, from the dipole in small static fields."}, "checks_against_measurements": ["On 1 measured peak cross section of a transition metal's compound, BEB on Hartree–Fock's levels is off by 0.30 Å² (2.0%), but that is too few to judge. BEB on G₀W₀'s levels is off by 9.7%.", "The rates, and the cross sections away from the peak, aren't checked.", "On 23 measured first photoelectron bands of transition metals' compounds (mostly closed shells), G₀W₀ is off by a mean of 0.25 eV (2.6%) and at most 0.7 eV, which passes the limit of 5% that was set beforehand. Their deeper levels aren't checked.", "On 16 measured polarisabilities (of hydrides, halides, three metallocenes and OsO4), ωB97M-V is off by a mean of 0.31 Å³ (3.6%), which passes the limit of 6% that was set beforehand, as do its trends. It had no case like this one, so this counts as unchecked."], "doubts": ["Some of these results are doubtful; see the notes after them."], "vertical_ionisation_energy_eV": {"ωB97M-V": 9.48, "PBE0-D3(BJ)": 9.19, "r²SCAN-D4": 9.2, "B2GP-PLYP-D3(BJ)": 9.33, "CCSD(T)": 9.37}, "Hartree–Fock_orbitals_[binding_eV,kinetic_eV,electrons]": [[10.0, 21.1, 2, "moved to the ionisation energy"], [10.7, 18.4, 2], [10.8, 21.6, 1], [11.4, 22.1, 1], [11.8, 26.1, 1], [12.5, 19.1, 2], [12.9, 22.9, 1], [13.8, 182.4, 1], [17.7, 194.5, 1], [19.0, 155.6, 1], [19.0, 197.6, 1], [19.8, 195.1, 2], [22.6, 13.1, 1], [23.7, 41.3, 1], [25.7, 13.0, 2], [68.8, 102.1, 1], [70.5, 103.1, 2], [81.5, 104.9, 2], [83.7, 106.2, 1], [111.4, 55.9, 1], [121.8, 56.8, 1]], "BEB_cross_section_Å²": {"10 eV": 0.0975, "12 eV": 0.809, "15 eV": 2.62, "20 eV": 5.11, "30 eV": 8.09, "50 eV": 10.1, "70 eV": 10.3, "100 eV": 9.71, "200 eV": 7.55, "500 eV": 4.46, "1000 eV": 2.73}, "its_peak": {"eV": 63, "Å²": 10.3}, "BEB_rate_coefficient_for_Maxwellian_electrons_m³_per_s": {"kT = 2 eV": {"value": 4.3e-16, "with_the_methods'_highest_and_lowest_ionisation_energies": [4.3e-16, 4.7e-16]}, "kT = 3 eV": {"value": 3.2e-15, "with_the_methods'_highest_and_lowest_ionisation_energies": [3.2e-15, 3.4e-15]}, "kT = 5 eV": {"value": 1.9e-14, "with_the_methods'_highest_and_lowest_ionisation_energies": [1.9e-14, 1.9e-14]}, "kT = 10 eV": {"value": 8.5e-14, "with_the_methods'_highest_and_lowest_ionisation_energies": [8.5e-14, 8.7e-14]}}, "on_G₀W₀'s_levels": {"G₀W₀_levels_[binding_eV,kinetic_eV,electrons,make-up]": [[9.7, 26.6, 2, "96% S 3p"], [9.8, 184.0, 1, "100% Fe 3d"], [10.3, 22.8, 2, "93% S 3p"], [10.5, 22.1, 1, "97% S 3p"], [10.9, 22.4, 1, "97% S 3p"], [11.1, 45.1, 1, "59% S 3p, 25% Fe 4s"], [11.5, 23.9, 2, "92% S 3p"], [12.4, 32.2, 1, "74% S 3p"], [12.4, 193.1, 1, "100% Fe 3d"], [13.4, 196.7, 1, "100% Fe 3d"], [13.8, 181.3, 2, "95% Fe 3d"], [14.2, 152.9, 1, "76% Fe 3d"], [20.5, 13.2, 1, "99% S 3s"], [21.0, 19.1, 1, "79% S 3s"], [21.7, 13.6, 2, "92% S 3s"], [62.9, 102.8, 3, "100% Fe 3p", "DFT's"], [67.6, 104.4, 2, "100% Fe 3p", "DFT's"], [69.0, 105.1, 1, "99% Fe 3p", "DFT's"], [98.4, 55.7, 1, "99% Fe 3s", "DFT's"], [103.3, 56.5, 1, "99% Fe 3s", "DFT's"]], "BEB_cross_section_Å²": {"10 eV": 0.049, "12 eV": 0.931, "15 eV": 2.89, "20 eV": 5.53, "30 eV": 8.85, "50 eV": 11.1, "70 eV": 11.3, "100 eV": 10.8, "200 eV": 8.55, "500 eV": 5.11, "1000 eV": 3.14}, "its_peak": {"eV": 66, "Å²": 11.3}, "BEB_rate_coefficient_for_Maxwellian_electrons_m³_per_s": {"kT = 2 eV": 4.6e-16, "kT = 3 eV": 3.5e-15, "kT = 5 eV": 2e-14, "kT = 10 eV": 9.3e-14}, "agreement": "Its first level, at 9.70 eV, is 2% above ωB97M-V's vertical ionisation energy. Its peak is 10% above that on Hartree–Fock's levels, and its rate at kT = 3 eV is 9% above theirs."}, "in_ωB97M-V": {"dipole_moment_D": 0.01, "mean_polarisability_Å³": 11.1}, "atoms_in_ωB97X-D3(BJ)_Å": "Fe 0.000 0.000 0.000; S -1.209 -1.731 -0.468; S 1.209 1.732 0.464", "notes_on_the_results": {"doubts": ["The methods disagree on the spin of FeS2: the quintet is lower in PBE0-D3(BJ) and r²SCAN-D4, by up to 0.22 eV. The relaxed FeS2 is taken as the triplet in every method.", "The methods disagree on the spin of FeS2: in CCSD(T) the quintet, at the anion's structure, is 0.09 eV below the relaxed triplet that is given, in electronic energy.", "In ωB97M-V, FeS2 is a mixture of spins (⟨S²⟩ is 3.70, against 2.00 for a pure triplet), and no energy is corrected for that.", "In ωB97M-V, FeS2⁺ at the neutral's structure is a mixture of spins (⟨S²⟩ is 3.23, against 0.75 for a pure doublet), and no energy is corrected for that."]}, "run_times": ["ωB97X-D3(BJ) relaxations of a neutral species, with its vibrations, and its single points in four functionals and with spin–orbit coupling, and its ions at that structure, its Hartree–Fock orbitals and its dipole in small fields, in PySCF (3 atoms): 1,024 s on 4 vCPUs (AMD EPYC).", "ωB97X-D3(BJ) single points of a neutral and its cation, with the neutral's Hartree–Fock orbitals and G0W0 levels, in PySCF (3 atoms): 41 s on 4 vCPUs (AMD EPYC)."]}